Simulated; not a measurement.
{"material": "GaN, as a (0001) film at +3% biaxial strain", "wanted": "its permittivity, stiffness and piezoelectric constants", "series": ["Wurtzites, in a cell of 48 formula units, as a film at +3% strain: the host changes", "GaN, in a cell of 48 formula units, as a film: the strain changes"], "method": "Plane-wave PAW DFT in our DFT code, at 0 K, in a neutral periodic cell of 48 formula units, Ga48N48, with a smooth cutoff centred at 570 eV (510 in HSE06). Structures were searched with the learned potential PET-MAD, and relaxed on the forces of r²SCAN+rVV10. The film is a bulk cell with no surfaces, whose plane is held at this strain from the same composition's stress-free wurtzite phase (positive is tensile). Its height is free. Values in r²SCAN, PBEsol and LDA are each relaxed again in that functional, on its own lattice. Gaps are between the last filled and the first empty level on four k-points that include Γ, after a search for lower electronic states, and HSE06's are on the r²SCAN+rVV10 structures. Optical permittivities and Born charges are by perturbation theory, on k-points that our DFT code refines. The ions' harmonic response, the stiffness and the Berry phases are by finite differences on a shifted 2×2×2 k-mesh.", "definitions": "Permittivities are relative and at fixed strain, stiffnesses are at fixed field, and piezoelectric constants are the proper ones. All are those of one domain, with no part from moving walls, hopping defects or a change of phase. Axis 3 is c, from a cation to the anion that it bonds along c, and the tensors are averaged about it. d33f = e33/C33 and e31f = e31 − e33·C13/C33 are a clamped film's, kt² = e33²/(e33² + ε₀·ε33·C33), and the sound speed is the longitudinal one at open circuit. Stiffnesses are the slopes of the stress in the strained state, and C13 is that of σ3. The effective polar frequency is that at which one vibration with all the Born charges' strength would give the ions' part of the permittivity. The shifts are means along axis 3, for a field or a strain along it, and linearity is tested only there. Coordinations are Hoppe's effective ones.", "known_errors": ["Mean errors of r²SCAN+rVV10 against measurements at room temperature, with marks that were set beforehand: undoped wurtzites' stiffness, 5% on 15 values (mark 10%); undoped wurtzites' piezoelectric constants, 17% on 6 values (mark 20%); undoped wurtzites' static permittivity, 8% on 5 values (mark 15%); d33 in wurtzite alloys other than AlScN, 57% on 4 values (mark 30%), which misses; their gain in d33, 37% on 6 changes with doping (mark 50%); wurtzites' optical permittivity, 12% on 11 values (mark 10%) and 37% on 5 changes with doping (mark 50%), which misses.", "For GaN alone, the sizes were off by these amounts: static permittivity +0 to +1% (2 values); stiffness −2 to +5% (5 values); optical permittivity +1% (1 value).", "Most alloys' measured values are films' or resonators', and laboratories differ by up to about half, so that error may not all be the method's. Strained films, GaN's piezoelectric constants and hosts other than AlN, GaN and ZnO weren't checked against measurements.", "Against denser k-meshes, in three alloys, the semilocal permittivities, stiffnesses and e33 moved by 0.2% at most, and the shears' e by under 2%.", "In 8 polar cells VASP, along our DFT code's patterns of shifts, differed on average by 12.6% in the ions' part of ε33, 1.2% in e33 and 0.3% in C33.", "In 12 nitride alloys, the standard deviation between two or three quasi-random arrangements was 0 to 8% in e33, 1 to 12% in d33f and 0 to 5% in ε33."], "phases": {"wurtzite": {"static_permittivity_33": {"r²SCAN+rVV10": 10.91, "r²SCAN": 10.96, "PBEsol": 11.63, "LDA": 11.11}, "static_permittivity_11": {"r²SCAN+rVV10": 10.59, "r²SCAN": 10.69, "PBEsol": 11.23, "LDA": 10.75}, "optical_permittivity_33": {"r²SCAN+rVV10": 5.61, "r²SCAN": 5.6, "PBEsol": 6.15, "LDA": 5.9}, "optical_permittivity_11": {"r²SCAN+rVV10": 5.68, "r²SCAN": 5.67, "PBEsol": 6.19, "LDA": 5.96}, "e33_C_per_m2": {"r²SCAN+rVV10": 1.14, "r²SCAN": 1.08, "PBEsol": 1.1, "LDA": 1.15}, "e31_C_per_m2": {"r²SCAN+rVV10": -0.16, "r²SCAN": -0.12, "PBEsol": -0.14, "LDA": -0.18}, "e15_C_per_m2": {"r²SCAN+rVV10": -0.15, "r²SCAN": -0.12, "PBEsol": -0.14, "LDA": -0.17}, "d33f_pm_per_V": {"r²SCAN+rVV10": 3.33, "r²SCAN": 3.19, "PBEsol": 3.39, "LDA": 3.33}, "e31f_C_per_m2": {"r²SCAN+rVV10": -0.44, "r²SCAN": -0.38, "PBEsol": -0.41, "LDA": -0.47}, "thickness_coupling_kt2_percent": {"r²SCAN+rVV10": 3.8, "r²SCAN": 3.4, "PBEsol": 3.5, "LDA": 3.8}, "C33_GPa": {"r²SCAN+rVV10": 343, "r²SCAN": 340, "PBEsol": 324, "LDA": 347}, "C11_GPa": {"r²SCAN+rVV10": 311, "r²SCAN": 307, "PBEsol": 292, "LDA": 313}, "C12_GPa": {"r²SCAN+rVV10": 91, "r²SCAN": 87, "PBEsol": 84, "LDA": 91}, "C13_GPa": {"r²SCAN+rVV10": 86, "r²SCAN": 83, "PBEsol": 81, "LDA": 87}, "C44_GPa": {"r²SCAN+rVV10": 101, "r²SCAN": 101, "PBEsol": 95, "LDA": 100}, "sound_speed_along_c_km_per_s": {"r²SCAN+rVV10": 7.78, "r²SCAN": 7.76, "PBEsol": 7.58, "LDA": 7.74}, "gap_eV": {"r²SCAN+rVV10": 1.98, "r²SCAN": 1.97, "PBEsol": 1.52, "LDA": 1.76, "HSE06": 2.85}, "lattice_constants_A": {"r²SCAN+rVV10": [3.272, 5.1], "r²SCAN": [3.279, 5.11], "PBEsol": [3.278, 5.111], "LDA": [3.247, 5.066]}, "what_explains_them_in_r²SCAN+rVV10": {"c_over_a": 1.559, "mean_u": 0.3837, "least_and_most_buckling_of_a_column_A": [0.59, 0.59], "volume_per_cation_site_A3": 23.64, "density_g_per_cm3": 5.881, "by_element": {"Ga": {"coordination": 4.0, "bond_A": 1.974, "bader_charge_e": 1.66, "born_charge_11_33_e": [2.68, 2.78], "shift_against_N_pm_per_MV_per_cm": 0.25, "shift_against_N_pm_per_percent_of_strain": 1.0}, "N": {"coordination": 4.0, "bond_A": 1.974, "bader_charge_e": -1.66, "born_charge_11_33_e": [-2.68, -2.78]}}, "mean_stress_in_the_plane_GPa": 12.1, "effective_polar_frequency_11_33_per_cm": [511, 511], "ions'_part_of_the_permittivity_33": {"linear": 5.3, "between fields of ±1 MV/cm": 5.3}, "with_the_ions_clamped": {"e33_C_per_m2": -0.76, "C33_GPa": 419}, "ions'_part_of_e33_C_per_m2": {"linear": 1.9, "between strains of ±0.5%": 1.9}}}}, "changes": {"from": "GaN, as a (0001) film at 0% biaxial strain", "the wurtzite phase's static permittivity along c": {"r²SCAN+rVV10": 0.37, "r²SCAN": 0.33, "PBEsol": 0.44, "LDA": 0.41, "methods_agree_on_the_sign": "yes"}, "the wurtzite phase's e33, in C/m²": {"r²SCAN+rVV10": 0.35, "r²SCAN": 0.35, "PBEsol": 0.35, "LDA": 0.34, "methods_agree_on_the_sign": "yes"}, "the wurtzite phase's d33 with its plane clamped, in pm/V": {"r²SCAN+rVV10": 1.37, "r²SCAN": 1.37, "PBEsol": 1.43, "LDA": 1.35, "methods_agree_on_the_sign": "yes"}, "the wurtzite phase's thickness coupling kt², in %": {"r²SCAN+rVV10": 2.2, "r²SCAN": 2.0, "PBEsol": 2.0, "LDA": 2.1, "methods_agree_on_the_sign": "yes"}, "the wurtzite phase's C33, in GPa": {"r²SCAN+rVV10": -61, "r²SCAN": -59, "PBEsol": -58, "LDA": -62, "methods_agree_on_the_sign": "yes"}}, "r²SCAN+rVV10_structure_of_the_wurtzite_phase": {"cell_A": [[9.816, 0.0, 0.0], [0.0, 11.335, 0.0], [0.0, 0.0, 10.199]], "fractional_positions": {"Ga": "0.0000 0.0000 0.0000; 0.1667 0.2500 0.0000; 0.0000 0.1667 0.2500; 0.1667 0.4167 0.2500; 0.0000 0.0000 0.5000; 0.1667 0.2500 0.5000; 0.0000 0.1667 0.7500; 0.1667 0.4167 0.7500; 0.0000 0.5000 0.0000; 0.1667 0.7500 0.0000; 0.0000 0.6667 0.2500; 0.1667 0.9167 0.2500; 0.0000 0.5000 0.5000; 0.1667 0.7500 0.5000; 0.0000 0.6667 0.7500; 0.1667 0.9167 0.7500; 0.3333 0.0000 0.0000; 0.5000 0.2500 0.0000; 0.3333 0.1667 0.2500; 0.5000 0.4167 0.2500; 0.3333 0.0000 0.5000; 0.5000 0.2500 0.5000; 0.3333 0.1667 0.7500; 0.5000 0.4167 0.7500; 0.3333 0.5000 0.0000; 0.5000 0.7500 0.0000; 0.3333 0.6667 0.2500; 0.5000 0.9167 0.2500; 0.3333 0.5000 0.5000; 0.5000 0.7500 0.5000; 0.3333 0.6667 0.7500; 0.5000 0.9167 0.7500; 0.6667 0.0000 0.0000; 0.8333 0.2500 0.0000; 0.6667 0.1667 0.2500; 0.8333 0.4167 0.2500; 0.6667 0.0000 0.5000; 0.8333 0.2500 0.5000; 0.6667 0.1667 0.7500; 0.8333 0.4167 0.7500; 0.6667 0.5000 0.0000; 0.8333 0.7500 0.0000; 0.6667 0.6667 0.2500; 0.8333 0.9167 0.2500; 0.6667 0.5000 0.5000; 0.8333 0.7500 0.5000; 0.6667 0.6667 0.7500; 0.8333 0.9167 0.7500", "N": "0.0000 0.0000 0.1919; 0.1667 0.2500 0.1919; 0.0000 0.1667 0.4419; 0.1667 0.4167 0.4419; 0.0000 0.0000 0.6919; 0.1667 0.2500 0.6919; 0.0000 0.1666 0.9419; 0.1667 0.4167 0.9419; 0.0000 0.5000 0.1919; 0.1667 0.7500 0.1919; 0.0000 0.6667 0.4419; 0.1667 0.9167 0.4419; 0.0000 0.5000 0.6919; 0.1667 0.7500 0.6919; 0.0000 0.6667 0.9419; 0.1667 0.9167 0.9419; 0.3333 0.0000 0.1919; 0.5000 0.2500 0.1919; 0.3333 0.1667 0.4419; 0.5000 0.4167 0.4419; 0.3333 0.0000 0.6919; 0.5000 0.2500 0.6919; 0.3333 0.1667 0.9419; 0.5000 0.4167 0.9419; 0.3333 0.5000 0.1919; 0.5000 0.7500 0.1919; 0.3333 0.6667 0.4419; 0.5000 0.9167 0.4419; 0.3333 0.5000 0.6919; 0.5000 0.7500 0.6919; 0.3333 0.6667 0.9419; 0.5000 0.9167 0.9419; 0.6667 0.0000 0.1919; 0.8333 0.2500 0.1919; 0.6667 0.1667 0.4419; 0.8333 0.4167 0.4419; 0.6667 0.0000 0.6919; 0.8333 0.2500 0.6919; 0.6667 0.1666 0.9419; 0.8333 0.4167 0.9419; 0.6667 0.5000 0.1919; 0.8333 0.7500 0.1919; 0.6667 0.6667 0.4419; 0.8333 0.9167 0.4419; 0.6667 0.5000 0.6919; 0.8333 0.7500 0.6919; 0.6667 0.6667 0.9419; 0.8333 0.9167 0.9419"}}, "run_times": ["one phase's search with PET-MAD, and its r²SCAN+rVV10 relaxations in our DFT code (96 atoms): 48 s on 4 vCPUs (AMD EPYC).", "one phase's r²SCAN+rVV10 relaxations in our DFT code as a clamped film, with starts and steps from PET-MAD (96 atoms): 53 s on 4 vCPUs (AMD EPYC).", "r²SCAN+rVV10 relaxations and responses to fields and strains, for 1 phase, in our DFT code (96 atoms): 105 s on one H200.", "the phases relaxed again in r²SCAN, in our DFT code, with steps from PET-MAD (96 atoms): 81 s on 4 vCPUs (AMD EPYC).", "r²SCAN relaxations and responses to fields and strains, for 1 phase, in our DFT code (96 atoms): 70 s on one H100.", "the phases relaxed again in PBEsol, in our DFT code, with steps from PET-MAD (96 atoms): 48 s on 4 vCPUs (AMD EPYC).", "PBEsol relaxations and responses to fields and strains, for 1 phase, in our DFT code (96 atoms): 67 s on one H100.", "the phases relaxed again in LDA, in our DFT code, with steps from PET-MAD (96 atoms): 71 s on 4 vCPUs (AMD EPYC).", "LDA relaxations and responses to fields and strains, for 1 phase, in our DFT code (96 atoms): 57 s on one H200.", "HSE06 single points in our DFT code, with a search for lower electronic states (96 atoms): 14 s on one H200."]}